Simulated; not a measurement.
{"formula": "Ti4CoNiAs2", "space_group": "Pm", "property": "Bader charges", "method": {"name": "r²SCAN, with Bader's analysis of the density", "program": "our DFT code", "known_error": "In our tests on over 100 crystals, our DFT code's and VASP's mean charges of an element differed by 0.01 e in the median, and by about 0.3 e at most, in perchlorates, where our DFT code's match a calculation with all the electrons."}, "notes": ["Sites are numbered by element in the order of the structure's list, and are given only where an element's atoms differ by 0.05 e or more.", "A Bader charge is not an oxidation state: in a salt it's usually smaller, and in an alloy it also counts how the atoms share the space.", "Our own script averages the atoms' charges, and gives any maximum of the density on a bond between two like atoms of a non-metal or metalloid to those atoms.", "Electrons between the atoms, as in an electride, count as an atom's unless the density has a maximum there.", "The remaining notes are on the crystal's structure and ground state.", "r²SCAN puts the magnetic metals Cr, Fe and Co too low in energy beside many of their compounds, so one that has been made can seem unstable, most of all where that element is among its competing phases."], "caution": "The crystal's structure or ground state is in some doubt; see the notes after the results.", "structure": {"cell": {"a": 5.007, "b": 3.547, "c": 7.079, "beta": 109.48}, "sites": [["Ti", "1a", 0, 0, 0], ["Ti", "1a", 0.4586, 0, 0.4875], ["Ti", "1b", 0.0682, 0.5, 0.653], ["Ti", "1b", 0.5263, 0.5, 0.1262], ["Co", "1a", 0.3857, 0, 0.87], ["Ni", "1b", 0.1318, 0.5, 0.2715], ["As", "1a", 0.8878, 0, 0.3601], ["As", "1b", 0.6358, 0.5, 0.7754]], "relaxed_in": "r²SCAN", "starting_structure": "a calculated one from the Open Quantum Materials Database"}, "values": {"mean_charges_e": {"Ti": 1.37, "Co": -1.31, "Ni": -1.28, "As": -1.45}, "charges_of_unlike_sites_e": {"As1": -1.41, "As2": -1.49}, "mean_basin_volumes_Å3": {"Ti": 10.5, "Co": 17.1, "Ni": 17.1, "As": 21.1}}, "ground_state": {"method": "r²SCAN", "program": "our DFT code", "energy_above_hull_meV_per_atom": 89, "magnetic_order": "antiferromagnetic", "kind_of_order_is_decided_in_this_method": false}, "notes_on_the_results": {"notes": ["The remaining notes are on the crystal's structure and ground state.", "The magnetic order is undecided, since the lowest states are too close to rank with confidence. DFT often gives a metal weak moments that the real one lacks, so this one's may not be real."]}, "run_times": {"this_property": ["Our DFT code, r²SCAN single point with Bader charges (16 atoms, 384 k-points, spin-polarised): 4.7 min on 16 vCPUs (AMD EPYC)."]}}